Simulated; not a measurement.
{"material": "Al(111) on ZnO(10−10) (wurtzite structure)", "family": "metal films on ceramics with which they would react", "design": {"metal": "Al(111)", "substrate": "ZnO(10-10)"}, "interface": "Al(111) on ZnO(10−10) (wurtzite structure)", "metal_structure": "fcc", "model": "A clean film on a clean face, at 0 K. It is strained to a common cell with at least six of its atoms to a layer, and never to a smaller one or a multiple of that, even where the two lattices match, so it usually meets the face at many different sites. The work of adhesion is the work to part them, or twice the metal's surface energy if that is less. The contact angle follows from it by the Young–Dupré equation.", "method": "r²SCAN+rVV10 with PAW at 450 eV, in the DFT code. The learned potential PET-MAD searched for the face's reconstruction and the film's placing, and DFT relaxed the lowest that it found, with the ceramic's lower half held and the film's outer layers rigid. There is no dipole correction. Each material's crystal and surface energy, and an insulator's band edges, were calculated once beforehand, and aren't among this design's timed runs.", "check_against_measurements": {"summary": "This method failed its check. On 45 pairs that would react, changes in the work of adhesion were 1.3 J/m² from those of liquid drops, mostly read at second hand, where 0.45 was allowed and predicting none gives 0.94. Under half of the large changes had the right sign. The drops' works were divided by 0.78, for temperature. A real drop lies on the products of its reaction, while this film lies on the unreacted crystal. The angle was not scored, and the height and any barrier are unchecked.", "properties": {}}, "warnings": ["A barrier below about 1 eV may be no barrier at all, since r²SCAN's Fermi level stops near its own conduction edge, which lies up to 0.8 eV below HSE06's."], "caution": "Some of these results are doubtful; see the notes after them.", "work_of_adhesion_J_per_m2": 1.58, "work_to_part_J_per_m2": 1.58, "work_to_part_before_sides_relax_J_per_m2": 2.74, "work_to_part_by_PET_MAD_J_per_m2": 1.4, "given_back_as_sides_relax_J_per_m2": {"film": 0.43, "ceramic": 0.73}, "contact_angle_degrees": 58, "metal_surface_energy_J_per_m2": 1.03, "ceramic_surface_energy_mean_of_both_faces_J_per_m2": 1.3, "first_layer_above_highest_ceramic_atom_angstrom": 2.11, "first_layer_to_nearest_ceramic_atom": {"Al–Zn": {"least_angstrom": 2.56, "mean_angstrom": 2.83, "film_atoms": 15, "film_atoms_near_the_least": 11, "near_means_within_angstrom": 0.35}, "Al–O": {"least_angstrom": 1.84, "mean_angstrom": 2.77, "film_atoms": 15, "film_atoms_near_the_least": 6, "near_means_within_angstrom": 0.35}}, "in_the_top_angstrom_of_a_cell_of_the_bare_face": "2 O and 2 Zn", "area_angstrom2": 100.5, "film_principal_strains": [-0.0049, -0.0226], "angle_as_laid_between_film_shortest_in_plane_bond_and_face_shortest_repeat_degrees": 21.9, "k_mesh": [3, 2, 1], "electron_barrier_with_HSE06_edges_eV": -0.36, "ceramic_HSE06_gap_on_its_mesh_eV": 2.56, "barrier_range_over_the_middle_atoms_eV": 0.49, "barrier_definition": "The bulk's HSE06 conduction edge, lined up on the electrostatic potential at the slab's middle atoms, less the slab's r²SCAN+rVV10 Fermi level. The range is the span of those atoms' line-ups. That span is between single sites of a thin, relaxed slab, and isn't the mean's error. In 173 test designs the innermost atoms alone moved the mean by at most about 0.25 eV.", "bulk_HSE06_and_r2SCAN_edges_seconds_on_16_CPUs": 14, "structure_relaxed_by_PET_MAD": {"cell_angstrom": [[6.45, 5.195, 0.0], [-6.45, 10.391, 0.0], [0.0, 0.0, 26.972]], "elements": ["Zn", "Zn", "Zn", "Zn", "Zn", "Zn", "O", "O", "O", "O", "O", "O", "Zn", "Zn", "Zn", "Zn", "Zn", "Zn", "O", "O", "O", "O", "O", "O", "Zn", "Zn", "Zn", "Zn", "Zn", "Zn", "O", "O", "O", "O", "O", "O", "Zn", "Zn", "Zn", "Zn", "Zn", "Zn", "O", "O", "O", "O", "O", "O", "Zn", "Zn", "Zn", "Zn", "Zn", "Zn", "O", "O", "O", "O", "O", "O", "Zn", "Zn", "Zn", "Zn", "Zn", "Zn", "O", "O", "O", "O", "O", "O", "Al", "Al", "Al", "Al", "Al", "Al", "Al", "Al", "Al", "Al", "Al", "Al", "Al", "Al", "Al", "Al", "Al", "Al", "Al", "Al", "Al", "Al", "Al", "Al", "Al", "Al", "Al", "Al", "Al", "Al", "Al", "Al", "Al", "Al", "Al", "Al", "Al", "Al", "Al", "Al", "Al", "Al", "Al", "Al", "Al", "Al", "Al", "Al", "Al", "Al", "Al", "Al", "Al", "Al", "Al", "Al", "Al", "Al", "Al", "Al"], "positions_angstrom": [[-0.003, 5.362, 5.77], [-0.003, 10.558, 5.77], [-3.228, 10.558, 5.77], [3.222, 5.362, 5.77], [-3.228, 5.362, 5.77], [-0.003, 0.166, 5.77], [0.0, 7.181, 5.5], [0.0, 12.377, 5.5], [-3.225, 12.377, 5.5], [3.226, 7.181, 5.5], [-3.225, 7.181, 5.5], [0.0, 1.986, 5.5], [-1.612, 7.779, 6.318], [-1.612, 12.974, 6.318], [1.614, 2.583, 6.318], [1.614, 7.779, 6.318], [1.614, 12.974, 6.318], [4.839, 7.779, 6.318], [-1.615, 9.746, 6.381], [4.835, 4.55, 6.381], [1.61, 4.55, 6.381], [1.61, 9.746, 6.381], [-4.84, 9.746, 6.381], [-1.615, 4.55, 6.381], [-1.613, 5.197, 8.28], [-1.613, 10.393, 8.28], [-4.838, 10.393, 8.28], [1.612, 5.197, 8.28], [1.612, 10.393, 8.28], [4.838, 5.197, 8.28], [-1.613, 7.169, 8.28], [-1.613, 12.364, 8.28], [1.612, 1.973, 8.28], [1.612, 7.169, 8.28], [1.612, 12.364, 8.28], [4.838, 7.169, 8.28], [0.0, 7.764, 9.208], [-0.0, 12.96, 9.184], [3.222, 2.599, 9.158], [3.223, 7.785, 9.172], [-3.224, 7.773, 9.171], [0.003, 2.628, 9.162], [-0.007, 9.756, 9.25], [-0.003, 14.946, 9.195], [3.234, 4.573, 9.204], [3.227, 9.768, 9.215], [-3.233, 9.751, 9.172], [0.008, 4.611, 9.287], [0.069, 5.184, 11.181], [-0.074, 10.357, 11.117], [-3.344, 10.438, 10.964], [3.352, 5.19, 11.034], [3.25, 10.432, 11.039], [-0.073, 15.627, 11.004], [0.017, 7.18, 11.151], [-0.001, 12.335, 11.08], [-3.278, 12.394, 11.061], [3.233, 7.164, 11.067], [-3.232, 7.207, 11.081], [0.038, 2.013, 11.063], [-1.612, 7.705, 12.122], [-1.641, 12.735, 12.063], [1.612, 2.552, 12.17], [1.637, 7.768, 12.119], [-4.856, 7.794, 12.065], [-1.587, 2.467, 12.047], [-1.803, 9.769, 12.015], [4.915, 4.401, 12.054], [1.797, 4.623, 12.105], [1.62, 9.884, 12.048], [-4.929, 9.906, 12.026], [-1.631, 4.512, 12.058], [-1.926, 20.013, 13.886], [-2.4, 22.628, 14.518], [1.531, 13.198, 14.606], [1.349, 15.75, 13.78], [0.541, 18.685, 14.607], [0.124, 21.53, 14.768], [-0.174, 24.346, 14.701], [4.043, 15.046, 13.773], [3.207, 17.761, 14.424], [2.4, 20.537, 13.844], [-4.12, 18.109, 14.578], [-4.626, 20.802, 13.809], [5.818, 16.869, 14.55], [-1.306, 14.592, 13.908], [-1.61, 17.142, 14.485], [-2.538, 18.351, 16.792], [-2.971, 21.096, 16.807], [0.908, 11.763, 16.854], [0.47, 14.565, 16.778], [0.034, 17.269, 16.813], [-0.418, 20.049, 16.935], [-0.836, 22.864, 16.902], [3.066, 13.501, 16.818], [2.609, 16.251, 16.744], [2.198, 19.037, 16.773], [1.792, 21.784, 16.886], [-5.088, 19.413, 16.875], [5.166, 15.262, 16.841], [4.763, 18.042, 16.79], [-2.103, 15.551, 16.723], [-3.102, 16.84, 19.169], [-3.532, 19.61, 19.169], [0.338, 10.259, 19.169], [-0.092, 13.03, 19.169], [-0.522, 15.8, 19.169], [-0.952, 18.571, 19.169], [-1.382, 21.342, 19.169], [2.488, 11.99, 19.169], [2.058, 14.761, 19.169], [1.628, 17.532, 19.169], [1.198, 20.303, 19.169], [0.768, 23.074, 19.169], [4.639, 13.722, 19.169], [4.209, 16.493, 19.169], [3.779, 19.264, 19.169], [-1.955, 19.842, 21.472], [-2.385, 22.612, 21.472], [1.485, 13.26, 21.472], [1.055, 16.031, 21.472], [0.625, 18.802, 21.472], [0.195, 21.573, 21.472], [-0.235, 24.344, 21.472], [3.635, 14.992, 21.472], [3.205, 17.763, 21.472], [2.775, 20.534, 21.472], [-4.105, 18.11, 21.472], [-4.535, 20.88, 21.472], [5.785, 16.724, 21.472], [-1.095, 14.3, 21.472], [-1.525, 17.07, 21.472]]}, "structure_relaxed_by_DFT": {"cell_angstrom": [[6.45, 5.195, 0.0], [-6.45, 10.391, 0.0], [0.0, 0.0, 26.972]], "elements": ["Zn", "Zn", "Zn", "Zn", "Zn", "Zn", "O", "O", "O", "O", "O", "O", "Zn", "Zn", "Zn", "Zn", "Zn", "Zn", "O", "O", "O", "O", "O", "O", "Zn", "Zn", "Zn", "Zn", "Zn", "Zn", "O", "O", "O", "O", "O", "O", "Zn", "Zn", "Zn", "Zn", "Zn", "Zn", "O", "O", "O", "O", "O", "O", "Zn", "Zn", "Zn", "Zn", "Zn", "Zn", "O", "O", "O", "O", "O", "O", "Zn", "Zn", "Zn", "Zn", "Zn", "Zn", "O", "O", "O", "O", "O", "O", "Al", "Al", "Al", "Al", "Al", "Al", "Al", "Al", "Al", "Al", "Al", "Al", "Al", "Al", "Al", "Al", "Al", "Al", "Al", "Al", "Al", "Al", "Al", "Al", "Al", "Al", "Al", "Al", "Al", "Al", "Al", "Al", "Al", "Al", "Al", "Al", "Al", "Al", "Al", "Al", "Al", "Al", "Al", "Al", "Al", "Al", "Al", "Al", "Al", "Al", "Al", "Al", "Al", "Al", "Al", "Al", "Al", "Al", "Al", "Al"], "positions_angstrom": [[-0.003, 5.362, 5.77], [-0.003, 10.558, 5.77], [-3.228, 10.558, 5.77], [3.222, 5.362, 5.77], [-3.228, 5.362, 5.77], [-0.003, 0.166, 5.77], [0.0, 7.181, 5.5], [0.0, 12.377, 5.5], [-3.225, 12.377, 5.5], [3.226, 7.181, 5.5], [-3.225, 7.181, 5.5], [0.0, 1.986, 5.5], [-1.612, 7.779, 6.318], [-1.612, 12.974, 6.318], [1.614, 2.583, 6.318], [1.614, 7.779, 6.318], [1.614, 12.974, 6.318], [4.839, 7.779, 6.318], [-1.615, 9.746, 6.381], [4.835, 4.55, 6.381], [1.61, 4.55, 6.381], [1.61, 9.746, 6.381], [-4.84, 9.746, 6.381], [-1.615, 4.55, 6.381], [-1.613, 5.197, 8.28], [-1.613, 10.393, 8.28], [-4.838, 10.393, 8.28], [1.612, 5.197, 8.28], [1.612, 10.393, 8.28], [4.838, 5.197, 8.28], [-1.613, 7.169, 8.28], [-1.613, 12.364, 8.28], [1.612, 1.973, 8.28], [1.612, 7.169, 8.28], [1.612, 12.364, 8.28], [4.838, 7.169, 8.28], [0.001, 7.757, 9.221], [-0.001, 12.958, 9.198], [3.224, 2.595, 9.168], [3.224, 7.78, 9.186], [-3.224, 7.768, 9.18], [0.003, 2.623, 9.18], [-0.008, 9.75, 9.227], [-0.002, 14.944, 9.18], [3.234, 4.569, 9.183], [3.227, 9.763, 9.196], [-3.234, 9.744, 9.151], [0.007, 4.608, 9.271], [0.065, 5.183, 11.18], [-0.069, 10.355, 11.099], [-3.344, 10.425, 10.949], [3.36, 5.181, 11.021], [3.261, 10.423, 11.029], [-0.068, 15.617, 11.002], [0.02, 7.178, 11.136], [0.005, 12.33, 11.065], [-3.272, 12.377, 11.031], [3.235, 7.153, 11.052], [-3.241, 7.198, 11.059], [0.035, 2.003, 11.058], [-1.62, 7.693, 12.102], [-1.642, 12.704, 12.073], [1.624, 2.546, 12.148], [1.645, 7.773, 12.108], [-4.857, 7.786, 12.059], [-1.592, 2.443, 12.06], [-1.792, 9.755, 11.976], [4.918, 4.38, 12.02], [1.79, 4.618, 12.061], [1.62, 9.876, 12.013], [-4.921, 9.896, 12.014], [-1.624, 4.497, 12.038], [-1.919, 20.006, 13.857], [-2.39, 22.645, 14.506], [1.556, 13.2, 14.605], [1.358, 15.756, 13.753], [0.547, 18.706, 14.607], [0.12, 21.58, 14.704], [-0.149, 24.346, 14.684], [4.079, 15.043, 13.724], [3.221, 17.775, 14.423], [2.382, 20.509, 13.789], [-4.08, 18.1, 14.561], [-4.616, 20.788, 13.762], [5.841, 16.893, 14.524], [-1.323, 14.604, 13.862], [-1.572, 17.14, 14.516], [-2.53, 18.352, 16.828], [-2.974, 21.094, 16.824], [0.914, 11.743, 16.855], [0.471, 14.557, 16.782], [0.051, 17.275, 16.846], [-0.423, 20.063, 16.909], [-0.828, 22.86, 16.904], [3.075, 13.512, 16.834], [2.606, 16.258, 16.774], [2.202, 19.04, 16.799], [1.786, 21.779, 16.87], [-5.085, 19.402, 16.879], [5.162, 15.257, 16.831], [4.771, 18.026, 16.802], [-2.102, 15.54, 16.78], [-3.108, 16.831, 19.156], [-3.538, 19.602, 19.156], [0.332, 10.25, 19.156], [-0.098, 13.021, 19.156], [-0.528, 15.792, 19.156], [-0.958, 18.563, 19.156], [-1.388, 21.334, 19.156], [2.482, 11.982, 19.156], [2.052, 14.753, 19.156], [1.622, 17.524, 19.156], [1.192, 20.295, 19.156], [0.762, 23.066, 19.156], [4.633, 13.714, 19.156], [4.202, 16.485, 19.156], [3.772, 19.256, 19.156], [-1.961, 19.833, 21.46], [-2.391, 22.604, 21.46], [1.479, 13.252, 21.46], [1.049, 16.023, 21.46], [0.619, 18.794, 21.46], [0.189, 21.565, 21.46], [-0.241, 24.336, 21.46], [3.629, 14.984, 21.46], [3.199, 17.755, 21.46], [2.769, 20.526, 21.46], [-4.111, 18.101, 21.46], [-4.541, 20.872, 21.46], [5.779, 16.716, 21.46], [-1.101, 14.291, 21.46], [-1.531, 17.062, 21.46]]}, "notes_on_the_results": {"known_limit": "The size of a negative barrier is unsure. Such a value says only that this method finds no barrier, with r²SCAN+rVV10's Fermi level above even HSE06's bulk conduction edge. Electrons can then enter the ceramic and bend its bands over 1 to 3 nm, so the value depends on the depth at which it's read, which here is the middle of a thin slab. On TiO₂ and titanates, and less so on NaTaO₃ and WO₃, a negative value may come more from the line-up than from bending, as it depends on which atoms place the edge. Which atoms place the edge correctly wasn't established.", "warnings": ["By PET-MAD's energies of known phases, these two would react, by 0.82 eV an atom. This is their contact before any new phase has grown."]}, "run_times": ["search of a film's placings with PET-MAD (132 atoms): 113 s on 16 vCPUs (AMD EPYC).", "r²SCAN+rVV10 relaxation of a slab, 5 runs (60 to 132 atoms): 52 to 960 s each on 16 vCPUs (AMD EPYC, Intel Xeon).", "r²SCAN+rVV10 levels of a slab (132 atoms): 34 s on 16 vCPUs (AMD EPYC)."]}